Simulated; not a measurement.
{"formula": "Cs4PbU3S12", "space_group": "Im-3m", "property": "orbital make-up of the electronic states", "method": {"name": "r²SCAN+rVV10, with Löwdin's projections of the states", "program": "our DFT code", "known_error": "In our tests on 61 crystals, our DFT code and VASP agreed within 0.05 eV on a centre and 1 point on a share nine times in ten, but another choice of orbitals often changes a share by 10 to 60% of itself, and typically moves a centre by 0.1 eV, or by 0.3 for an early metal's d and 0.7 for a metal's p."}, "notes": ["Our DFT code projects the states on free atoms' orbitals, made orthogonal by Löwdin's method, and our own script averages over energy, so counts and shares are approximate.", "A shell's centre is the mean energy of the middle 80% of its filled states, over all its element's atoms, and its marks are the means around their 10% and 90% points. Its count includes its share of the bonds, so a formally empty shell has one too.", "Energies are from the valence-band top, and states are counted down to −12 eV, or −17 for Cs 5p, Pb 6s, Pb 6p, U 6d and S 3p. A shell may have gaps between its marks, so its centre is a mean and needn't be a level. Weight in a distant band can pull a mark far out, and the centre too.", "In reality the 5f states of U are much changed by spin–orbit coupling and by correlation, which are left out, so their figures are only a rough guide.", "The shares of the highest filled and the lowest empty state are means over any states that are degenerate with them. Those within 0.3 eV can differ, since a flatter band nearby can outweigh that state.", "The rest of the states lies in shells that aren't named, such as most elements' outer s, or in no orbital, as between the atoms. Most metals' empty p shells aren't projected on, so their neighbours' counts and shares take in part of that weight.", "The empty d shell of Cs isn't projected on, so the other atoms' shares take in part of that weight.", "The d shell of U is wide enough to take in part of the neighbours' states, so its weight in the filled states can be too high.", "These states are calculated without spin–orbit coupling, which would split Cs 5p and Pb 6p.", "The remaining notes are on the crystal's structure and ground state.", "The ground state's two gaps alone don't show whether spin–orbit coupling has inverted the bands.", "Without spin–orbit coupling, the gap in r²SCAN+rVV10 of a compound of Pb, Bi or Po can be far wider than the real one, as it is in PbTe and Bi₂Te₃.", "With spin–orbit coupling a gap in r²SCAN+rVV10 is usually too narrow, unless the bands are inverted, so it needn't be nearer the real one than the gap without."], "structure": {"cell": {"a": 10.493}, "sites": [["Cs", "8c", 0.25, 0.25, 0.25], ["Pb", "2a", 0, 0, 0], ["U", "6b", 0, 0.5, 0.5], ["S", "12d", 0.25, 0, 0.5], ["S", "12e", 0.2687, 0, 0]], "relaxed_in": "r²SCAN+rVV10", "starting_structure": "a calculated one from the Alexandria database"}, "values": {"filled_shells": {"Cs 5p": {"electrons_per_atom": 6.0, "centre_eV": -7.34, "lower_mark_eV": -7.4, "upper_mark_eV": -6.9}, "Pb 6s": {"electrons_per_atom": 1.8, "centre_eV": -6.88, "lower_mark_eV": -11.2, "upper_mark_eV": -0.7}, "Pb 6p": {"electrons_per_atom": 1.6, "centre_eV": null, "lower_mark_eV": null, "upper_mark_eV": -2.1}, "U 6d": {"electrons_per_atom": 3.0, "centre_eV": null, "lower_mark_eV": null, "upper_mark_eV": -1.9}, "U 5f": {"electrons_per_atom": 2.8, "centre_eV": -1.5, "lower_mark_eV": -2.5, "upper_mark_eV": -0.6}, "S 3p": {"electrons_per_atom": 4.4, "centre_eV": -1.94, "lower_mark_eV": -3.5, "upper_mark_eV": -0.6}}, "shares_within_0.3_eV_of_the_valence_band_top_percent": {"S 3p": 91, "U 5f": 7, "Pb 6s": 1, "the rest": 1}, "shares_within_0.3_eV_of_the_conduction_band_bottom_percent": {"U 5f": 95, "S 3p": 3, "U 6d": 1, "the rest": 1}, "shares_of_the_highest_filled_state_percent": {"S 3p": 100}, "shares_of_the_lowest_empty_state_percent": {"U 5f": 98, "the rest": 2}}, "ground_state": {"method": "r²SCAN+rVV10", "program": "our DFT code", "energy_above_hull_meV_per_atom": 28, "magnetic_order": "none"}, "notes_on_the_results": {"notes": ["Part of Pb 6p lies far down, among the s bands, which pull its lower mark down to −11.7 eV, and can pull its centre too, which comes out at −4.84 eV, so neither is given as a value.", "Part of U 6d lies far down, among the s bands, which pull its lower mark down to −12.0 eV, and can pull its centre too, which comes out at −4.56 eV, so neither is given as a value.", "The highest energy at which Cs 5p holds most of the states is −7.18 eV, with no empty range between that and the next filled states."]}, "run_times": {"this_property": ["Our DFT code, r²SCAN+rVV10 single point with density of states (20 atoms, 4×4×4 k-mesh, 8×8×8 k-mesh for the density of states): 35 s on 16 vCPUs (Intel Xeon)."]}}